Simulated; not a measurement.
{"subject": "A step of wet etching: the Si–N bond of Si(OH)₂–NH in the ring Si(OH)₂NH(SiH₂NH)₂, attacked in water by OH⁻, with 3 further water molecules", "context": "The cluster is a free molecule that stands for one site of silicon nitride, with no lattice to hold it. The etchant is met in TMAH, KOH and ammonia baths. Clusters and etchants are crossed systematically, so this needn't be a workable etch, and one step's rate isn't a film's etch rate.", "cluster_smiles": "O[Si:1]1(O)N[SiH2]N[SiH2][NH:2]1", "etchant_smiles": "[OH-:3]", "numbered_atoms": "1 is the centre, 2 leaves it, and 3 or an atom like it attacks. Protons on N, O, S and halogens are free to move, so the names are of the starting forms.", "total_charge": -1, "method": {"search": "A learned potential (OrbMol-v2), with a correction for the solvent that we fitted to DFT, searched at random for the complexes, intermediates and saddles, with protons passing directly or by way of the other molecules. It kept only paths on which the named etchant breaks the named bond, though a water may bind the centre too, and which leave the cluster's other bonds whole. So an attack by another of the molecules, on another bond or on a capping group may be faster. Most of that search ran on a quicker network that we taught to copy the potential, which then refined the lowest. All structures are closed shells, so no path by way of radicals, or of the solid's own electrons and holes, was searched.", "structures_and_vibrations": "B3LYP-D4 in PySCF, in a C-PCM continuum of water with SMD's radii (but at least 2 Å for metals), then converged the lowest candidates, followed each saddle downhill to both its ends by relaxations in short steps, and gave the vibrations, by differences of its forces. Its basis is def2-SVP on H to F, and def2-TZVP on heavier atoms without the main groups' f functions, with diffuse functions on N, chalcogens and halogens. Every structure, vibration and energy here is from DFT or beyond. ", "energies": "Final energies are single points by PySCF, in the def2-TZVPD basis with density fitting, in SMD's continuum of water at 25 °C, with SMD18's radii for Br and I and at least 2 Å for each metal. Elements past Kr have def2's scalar-relativistic core potentials, and there is no other relativity, no spin–orbit coupling and no counterpoise correction. The second continuum is C-PCM, with 1.2 times the van der Waals radii (1.32 Å for H, and at least 2.4 Å for metals) and no surface tensions. The values in a vacuum are on the same structures. There most ions with two or more negative charges don't bind their last electrons, which only the basis holds in. CCSD(T) is a composite estimate of its basis limit in a vacuum, with ωB97M-V's solvation energy added: Hartree–Fock in quadruple zeta, MP2's correlation extrapolated from triple and quadruple zeta (both by PySCF), and Psi4's DLPNO-CCSD(T) less its local MP2 in triple zeta, with its normal cut-offs, but for a tight one on pairs and looser ones on triples. The bases are jun-cc-pV(n+d)Z for H, B to F and Al to Cl, cc-pwCVnZ for the d block, and aug-cc-pwCVnZ less its highest diffuse shell for the heavier p block, with core potentials from Cu on. The d block's outer cores and the heavier p block's d shells are correlated, and other cores are frozen. On 14 small reactions of ours, the local approximation was 0.014 eV (0.6% of their mean size) from canonical CCSD(T) on average, and at most 0.04 eV (3%), and bound every complex a little too weakly.", "charges_and_bond_orders": "Charges, Wiberg's bond orders (both in intrinsic atomic orbitals) and frontier levels are ωB97M-V's in SMD. Atoms are numbered by their lines in that point's own structure, and angles are in degrees.", "free_energies": "A free energy adds to each method's energy the zero-point and thermal terms of a rigid rotor and harmonic oscillator, with Grimme's free-rotor entropy for soft modes, at 1 mol/L. Each state is the lowest arrangement that was found for it, with no symmetry number or entropy of conformers, so values are for one bond. Changes of conformer and of hydrogen bonds, the moves of protons away from an intermediate's centre or within the reactants' and products' complexes, and a metal's uptake of water are all taken to be fast.", "barriers_and_rates": "The barrier is the largest rise in free energy along the path, from the separate reactants, their complex, or any intermediate that is reached before that rise's top. B3LYP-D4, with estimated thermal terms, judges which minima off the path are so reached. But where such a minimum seemed deep enough to raise the barrier, and its way in lay within about 30 kJ/mol of that top, ωB97M-V at 25 °C settles it for all methods. Every method's barrier is along the path that is lowest by ωB97M-V, which needn't be its own lowest. Rates are Eyring's, with no tunnelling or recrossing. The continuum is that of pure water at 25 °C at every temperature, which is a rough stand-in for a hot or concentrated bath, and its own entropy is counted in the energy. Bringing molecules together costs a gas's entropy here, so a barrier from the separate reactants probably grows too fast with temperature, by roughly 15 kJ/mol in 100 K, and these rates give no reliable activation energy."}, "known_errors": "These calculations missed their check against measurements, in every method. On 31 measured rates of molecules in water, ωB97M-V's barriers are 13 kJ/mol (17%) off on average, which is over a hundredfold in rate. It orders 49 of 53 clearly different pairs of molecules' rates rightly, but its differences are about as far off as the measured ones are large. Against 19 etch rates of Si, Ge and their compounds, each taken as one site's barrier, it's 27 kJ/mol (30%) off, and orders only 16 of 21 clear pairs rightly, so it doesn't predict selectivities. Its 22 activation energies are 30 kJ/mol (51%) too low on average. No molecule tested an oxidation, fluoride's attack on Si, or any bond of Si or Ge but Si–O, and nothing tested HfO₂, ZrO₂, a low-k film or any III–V compound but AlN. For Si–N bonds, ωB97M-V's barriers are 38 kJ/mol (40%) too low on average against six etch rates of silicon nitride, and they wrongly make it faster than silica in dilute HF. Water's own path also runs in such a bath, so a barrier above water's doesn't mean that this etchant slows the step. In our own tests, three new searches in place of the one, with an earlier and less thorough way of following them up, moved 102 barriers by 4 kJ/mol (6%) on average, 13 of them by over 10, and by at most 26. Converging and vibrating the structures again in a triple-zeta basis on every atom moved 21 smaller cases' barriers by 1.2 kJ/mol (1.4%) on average, and by at most 4. The forces leave out the grid's response. Adding it, on a finer grid, moved 34 structures' free energies by 0.3 kJ/mol on average (0.4% of a typical barrier), and by at most 3.", "separate_reactants": {"about": "The zero of every level is the cluster alone at 1 mol/L, and the etchant together with its waters at 1 mol/L, each in the continuum.", "cluster": {"centre": "Si2", "centre's_charge": 1.85, "centre's_neighbours": [{"atoms": "Si2–N8", "group": "NH(Si), which leaves", "length_ang": 1.714, "bond_order": 0.77, "charge": -1.21, "hydrogen_bonds_accepted": 0}, {"atoms": "Si2–O1", "group": "OH", "length_ang": 1.651, "bond_order": 0.73, "charge": -0.91, "hydrogen_bonds_accepted": 0, "angle_from_the_leaving_atom": 110}, {"atoms": "Si2–O3", "group": "OH", "length_ang": 1.653, "bond_order": 0.73, "charge": -0.91, "hydrogen_bonds_accepted": 0, "angle_from_the_leaving_atom": 116}, {"atoms": "Si2–N4", "group": "NH(Si)", "length_ang": 1.709, "bond_order": 0.78, "charge": -1.21, "hydrogen_bonds_accepted": 0, "angle_from_the_leaving_atom": 106}], "highest_filled_eV": -9.532, "lowest_empty_eV": 0.694}, "etchant_with_its_waters": {"molecules": "OH⁻ + 3 H₂O", "highest_filled_eV": -9.85}}, "mechanism": "associative: the centre takes a new group, and the bond breaks afterwards", "lowest_path_found": [{"point": "the reactants' complex", "molecules": "Si₃H₈N₃O₂⁻ + 4 H₂O", "free_energy_at_25_C_kJ_per_mol": {"ωB97M-V": 0.0, "PBE0-D3(BJ)": -2.2, "r²SCAN-D4": -5.2, "LC-ωPBE-D3(BJ)": 3.6, "ωB97M-V in C-PCM": 0.5}, "energy_without_thermal_terms_by_ωB97M-V_kJ_per_mol": -77.8, "centre": "Si2", "centre's_charge": 1.79, "centre's_neighbours": [{"atoms": "Si2–N8", "group": "NH(Si), which leaves", "length_ang": 1.743, "bond_order": 0.71, "charge": -1.21, "hydrogen_bonds_accepted": 0}, {"atoms": "Si2–O1", "group": "OH", "length_ang": 1.676, "bond_order": 0.69, "charge": -0.93, "hydrogen_bonds_accepted": 0, "angle_from_the_leaving_atom": 106}, {"atoms": "Si2–O3", "group": "O", "length_ang": 1.593, "bond_order": 0.95, "charge": -1.08, "hydrogen_bonds_accepted": 2, "angle_from_the_leaving_atom": 117}, {"atoms": "Si2–N4", "group": "NH(Si)", "length_ang": 1.736, "bond_order": 0.72, "charge": -1.21, "hydrogen_bonds_accepted": 0, "angle_from_the_leaving_atom": 103}]}, {"point": "saddle 1", "what": "Between the two ends of its descents, Si2–O9 forms.", "unstable_mode_per_cm": "178i", "that_mode_mostly_changes": ["Si2–O9"], "free_energy_at_25_C_kJ_per_mol": {"ωB97M-V": 45.3, "PBE0-D3(BJ)": 50.9, "r²SCAN-D4": 44.2, "LC-ωPBE-D3(BJ)": 52.4, "ωB97M-V in C-PCM": 43.6}, "energy_without_thermal_terms_by_ωB97M-V_kJ_per_mol": -26.1, "centre": "Si2", "centre's_charge": 1.79, "centre's_neighbours": [{"atoms": "Si2–N8", "group": "NH(Si), which leaves", "length_ang": 1.759, "bond_order": 0.69, "charge": -1.2, "hydrogen_bonds_accepted": 0}, {"atoms": "Si2–O1", "group": "OH", "length_ang": 1.667, "bond_order": 0.72, "charge": -0.92, "hydrogen_bonds_accepted": 0, "angle_from_the_leaving_atom": 98}, {"atoms": "Si2–O3", "group": "OH", "length_ang": 1.669, "bond_order": 0.71, "charge": -0.92, "hydrogen_bonds_accepted": 0, "angle_from_the_leaving_atom": 101}, {"atoms": "Si2–N4", "group": "NH(Si)", "length_ang": 1.735, "bond_order": 0.73, "charge": -1.19, "hydrogen_bonds_accepted": 1, "angle_from_the_leaving_atom": 100}, {"atoms": "Si2–O9", "group": "OH", "length_ang": 2.363, "bond_order": 0.22, "charge": -0.9, "hydrogen_bonds_accepted": 2, "angle_from_the_leaving_atom": 178}], "other_imaginary_modes_counted_as_real_per_cm": ["45i"]}, {"point": "intermediate 1", "what": "an adduct", "molecules": "Si₃H₁₀N₃O₃⁻ + 3 H₂O", "free_energy_at_25_C_kJ_per_mol": {"ωB97M-V": 28.0, "PBE0-D3(BJ)": 37.5, "r²SCAN-D4": 30.2, "LC-ωPBE-D3(BJ)": 35.4, "ωB97M-V in C-PCM": 24.3}, "energy_without_thermal_terms_by_ωB97M-V_kJ_per_mol": -62.1, "centre": "Si2", "centre's_charge": 1.76, "centre's_neighbours": [{"atoms": "Si2–N8", "group": "NH(Si), which leaves", "length_ang": 1.761, "bond_order": 0.71, "charge": -1.19, "hydrogen_bonds_accepted": 0}, {"atoms": "Si2–O1", "group": "OH", "length_ang": 1.806, "bond_order": 0.49, "charge": -0.88, "hydrogen_bonds_accepted": 1, "angle_from_the_leaving_atom": 90}, {"atoms": "Si2–O3", "group": "OH", "length_ang": 1.7, "bond_order": 0.69, "charge": -0.92, "hydrogen_bonds_accepted": 0, "angle_from_the_leaving_atom": 122}, {"atoms": "Si2–N4", "group": "NH(Si)", "length_ang": 1.787, "bond_order": 0.65, "charge": -1.16, "hydrogen_bonds_accepted": 1, "angle_from_the_leaving_atom": 113}, {"atoms": "Si2–O9", "group": "OH", "length_ang": 1.788, "bond_order": 0.55, "charge": -0.92, "hydrogen_bonds_accepted": 1, "angle_from_the_leaving_atom": 96}]}, {"point": "saddle 2", "what": "Between the two ends of its descents, Si2–N8 breaks, H14 moves from O3 to O12 and H21 moves from O12 to N8.", "unstable_mode_per_cm": "1084i", "that_mode_mostly_changes": ["N8–H21", "O12–H21"], "free_energy_at_25_C_kJ_per_mol": {"ωB97M-V": 53.6, "PBE0-D3(BJ)": 51.8, "r²SCAN-D4": 43.6, "LC-ωPBE-D3(BJ)": 56.2, "ωB97M-V in C-PCM": 50.0}, "energy_without_thermal_terms_by_ωB97M-V_kJ_per_mol": -20.2, "centre": "Si2", "centre's_charge": 1.78, "centre's_neighbours": [{"atoms": "Si2–N8", "group": "NH(Si), which leaves", "length_ang": 1.964, "bond_order": 0.47, "charge": -1.07, "hydrogen_bonds_accepted": 1}, {"atoms": "Si2–O1", "group": "OH", "length_ang": 1.773, "bond_order": 0.57, "charge": -0.97, "hydrogen_bonds_accepted": 0, "angle_from_the_leaving_atom": 178}, {"atoms": "Si2–O3", "group": "OH", "length_ang": 1.693, "bond_order": 0.69, "charge": -0.94, "hydrogen_bonds_accepted": 0, "angle_from_the_leaving_atom": 89}, {"atoms": "Si2–N4", "group": "NH(Si)", "length_ang": 1.757, "bond_order": 0.72, "charge": -1.19, "hydrogen_bonds_accepted": 0, "angle_from_the_leaving_atom": 93}, {"atoms": "Si2–O10", "group": "OH", "length_ang": 1.709, "bond_order": 0.65, "charge": -0.89, "hydrogen_bonds_accepted": 1, "angle_from_the_leaving_atom": 86}], "other_changing_bonds": [{"atoms": "N8–H21", "length_ang": 1.292, "bond_order": 0.43}, {"atoms": "O12–H21", "length_ang": 1.228, "bond_order": 0.42}]}, {"point": "the products' complex", "molecules": "Si₃H₁₀N₃O₃⁻ + 3 H₂O", "free_energy_at_25_C_kJ_per_mol": {"ωB97M-V": -47.4, "PBE0-D3(BJ)": -46.1, "r²SCAN-D4": -53.2, "LC-ωPBE-D3(BJ)": -42.6, "ωB97M-V in C-PCM": -45.8}, "energy_without_thermal_terms_by_ωB97M-V_kJ_per_mol": -116.5, "centre": "Si2", "centre's_charge": 1.84, "centre's_neighbours": [{"atoms": "Si2–N8", "group": "NH₂(Si), which leaves", "length_ang": 3.705, "bond_order": 0, "charge": -1.01, "hydrogen_bonds_accepted": 1}, {"atoms": "Si2–O1", "group": "OH", "length_ang": 1.666, "bond_order": 0.71, "charge": -0.92, "hydrogen_bonds_accepted": 0}, {"atoms": "Si2–O3", "group": "OH", "length_ang": 1.654, "bond_order": 0.73, "charge": -0.95, "hydrogen_bonds_accepted": 0}, {"atoms": "Si2–N4", "group": "NH(Si)", "length_ang": 1.737, "bond_order": 0.71, "charge": -1.21, "hydrogen_bonds_accepted": 0}, {"atoms": "Si2–O9", "group": "O", "length_ang": 1.595, "bond_order": 0.9, "charge": -1.04, "hydrogen_bonds_accepted": 3}], "imaginary_modes_counted_as_real_per_cm": ["38i"]}], "barrier": {"at_25_C_kJ_per_mol": {"ωB97M-V": 53.6, "PBE0-D3(BJ)": 53.9, "r²SCAN-D4": 49.4, "LC-ωPBE-D3(BJ)": 56.2, "ωB97M-V in C-PCM": 50.0}, "range_over_the_methods_kJ_per_mol": 6.8, "that_range_as_percent_of_ωB97M-V's_barrier": 13, "by_ωB97M-V_it_runs": "from the reactants' complex to saddle 2", "its_parts_by_ωB97M-V_kJ_per_mol": {"energy_in_a_vacuum": 36.5, "the_continuum": 21.2, "zero_point_energy": -6.7, "thermal_enthalpy": -3.4, "minus_T_times_entropy": 6.1}, "the_same_rise_by_the_structures'_B3LYP-D4_kJ_per_mol": 71.7}, "rates": [{"celsius": 25, "barrier_by_ωB97M-V_kJ_per_mol": 53.6, "log10_of_the_rate_per_second_with_1_mol_per_L_of_etchant": {"ωB97M-V": 3.4, "PBE0-D3(BJ)": 3.3, "r²SCAN-D4": 4.1, "LC-ωPBE-D3(BJ)": 2.9, "ωB97M-V in C-PCM": 4.0}, "log10_of_the_dilute_rate_constant_from_the_separate_reactants_by_ωB97M-V_L_per_mol_s": 3.4}, {"celsius": 80, "barrier_by_ωB97M-V_kJ_per_mol": 65.6, "log10_of_the_rate_per_second_with_1_mol_per_L_of_etchant": {"ωB97M-V": 3.2, "PBE0-D3(BJ)": 3.4, "r²SCAN-D4": 4.6, "LC-ωPBE-D3(BJ)": 2.8, "ωB97M-V in C-PCM": 3.7}}], "another_path": {"mechanism": "associative: the centre takes a new group, and the bond breaks afterwards", "points": ["the reactants' complex", "saddle 1", "intermediate 1", {"point": "saddle 3", "what": "Between the two ends of its descents, H21 moves from O12 to N8.", "unstable_mode_per_cm": "1079i", "that_mode_mostly_changes": ["O12–H21", "N8–H21"], "free_energy_at_25_C_kJ_per_mol": {"ωB97M-V": 54.6, "PBE0-D3(BJ)": 53.3, "r²SCAN-D4": 44.1, "LC-ωPBE-D3(BJ)": 57.5, "ωB97M-V in C-PCM": 52.8}, "energy_without_thermal_terms_by_ωB97M-V_kJ_per_mol": -22.2, "centre": "Si2", "centre's_charge": 1.78, "centre's_neighbours": [{"atoms": "Si2–N8", "group": "NH₂(Si), which leaves", "length_ang": 1.954, "bond_order": 0.48, "charge": -1.06, "hydrogen_bonds_accepted": 0}, {"atoms": "Si2–O1", "group": "OH", "length_ang": 1.777, "bond_order": 0.57, "charge": -0.97, "hydrogen_bonds_accepted": 0, "angle_from_the_leaving_atom": 177}, {"atoms": "Si2–O3", "group": "OH", "length_ang": 1.685, "bond_order": 0.7, "charge": -0.93, "hydrogen_bonds_accepted": 0, "angle_from_the_leaving_atom": 91}, {"atoms": "Si2–N4", "group": "NH(Si)", "length_ang": 1.758, "bond_order": 0.72, "charge": -1.19, "hydrogen_bonds_accepted": 0, "angle_from_the_leaving_atom": 93}, {"atoms": "Si2–O10", "group": "OH", "length_ang": 1.714, "bond_order": 0.64, "charge": -0.9, "hydrogen_bonds_accepted": 1, "angle_from_the_leaving_atom": 86}], "other_changing_bonds": [{"atoms": "N8–H21", "length_ang": 1.288, "bond_order": 0.44}, {"atoms": "O12–H21", "length_ang": 1.239, "bond_order": 0.41}]}, {"point": "intermediate 2", "what": "an adduct", "molecules": "Si₃H₁₁N₃O₃ + OH⁻ + 2 H₂O", "free_energy_at_25_C_kJ_per_mol": {"ωB97M-V": 36.3, "PBE0-D3(BJ)": 41.1, "r²SCAN-D4": 31.7, "LC-ωPBE-D3(BJ)": 41.5, "ωB97M-V in C-PCM": 36.7}, "energy_without_thermal_terms_by_ωB97M-V_kJ_per_mol": -40.4, "centre": "Si2", "centre's_charge": 1.8, "centre's_neighbours": [{"atoms": "Si2–N8", "group": "NH₂(Si), which leaves", "length_ang": 2.13, "bond_order": 0.33, "charge": -0.96, "hydrogen_bonds_accepted": 0}, {"atoms": "Si2–O1", "group": "OH", "length_ang": 1.743, "bond_order": 0.6, "charge": -0.96, "hydrogen_bonds_accepted": 0, "angle_from_the_leaving_atom": 176}, {"atoms": "Si2–O3", "group": "OH", "length_ang": 1.693, "bond_order": 0.67, "charge": -0.93, "hydrogen_bonds_accepted": 0, "angle_from_the_leaving_atom": 81}, {"atoms": "Si2–N4", "group": "NH(Si)", "length_ang": 1.747, "bond_order": 0.72, "charge": -1.2, "hydrogen_bonds_accepted": 0, "angle_from_the_leaving_atom": 88}, {"atoms": "Si2–O9", "group": "OH", "length_ang": 1.654, "bond_order": 0.76, "charge": -0.96, "hydrogen_bonds_accepted": 0, "angle_from_the_leaving_atom": 88}]}, {"point": "saddle 4", "what": "Between the two ends of its descents, Si2–N8 breaks and H22 moves from O9 to O10.", "unstable_mode_per_cm": "91i", "that_mode_mostly_changes": ["Si2–N8"], "free_energy_at_25_C_kJ_per_mol": {"ωB97M-V": 32.3, "PBE0-D3(BJ)": 38.2, "r²SCAN-D4": 28.3, "LC-ωPBE-D3(BJ)": 39.0, "ωB97M-V in C-PCM": 33.1}, "energy_without_thermal_terms_by_ωB97M-V_kJ_per_mol": -40.6, "note": "By ωB97M-V, with the thermal terms, it lies under a neighbouring minimum, and so is no barrier from that side.", "centre": "Si2", "centre's_charge": 1.81, "centre's_neighbours": [{"atoms": "Si2–N8", "group": "NH₂(Si), which leaves", "length_ang": 2.279, "bond_order": 0.26, "charge": -0.97, "hydrogen_bonds_accepted": 0}, {"atoms": "Si2–O1", "group": "OH", "length_ang": 1.724, "bond_order": 0.63, "charge": -0.95, "hydrogen_bonds_accepted": 0, "angle_from_the_leaving_atom": 175}, {"atoms": "Si2–O3", "group": "OH", "length_ang": 1.685, "bond_order": 0.68, "charge": -0.93, "hydrogen_bonds_accepted": 0, "angle_from_the_leaving_atom": 79}, {"atoms": "Si2–N4", "group": "NH(Si)", "length_ang": 1.739, "bond_order": 0.73, "charge": -1.2, "hydrogen_bonds_accepted": 0, "angle_from_the_leaving_atom": 87}, {"atoms": "Si2–O9", "group": "OH", "length_ang": 1.643, "bond_order": 0.78, "charge": -0.96, "hydrogen_bonds_accepted": 0, "angle_from_the_leaving_atom": 86}], "other_changing_bonds": [{"atoms": "O10–H22", "length_ang": 1.569, "bond_order": 0.19}], "other_imaginary_modes_counted_as_real_per_cm": ["30i"]}, "the products' complex"], "barrier_at_25_C_kJ_per_mol": {"ωB97M-V": 54.6, "PBE0-D3(BJ)": 55.5, "r²SCAN-D4": 49.4, "LC-ωPBE-D3(BJ)": 57.5, "ωB97M-V in C-PCM": 52.8}}, "net_reaction": {"about": "That bond's reaction with the neutral reagent, between separate molecules in the continuum with no explicit water, each at 1 mol/L but for water, which is pure. Against eight measured equilibria, ωB97M-V's net reactions are 28 kJ/mol (109%) too favourable for the four in which HF replaces a borate's OH, and 6 (47%) off on average for the rest.", "smiles": "O + O[Si]1(O)N[SiH2]N[SiH2]N1 >> N[SiH2]N[SiH2]N[Si](O)(O)O", "free_energy_at_25_C_kJ_per_mol": {"ωB97M-V": -29.1, "PBE0-D3(BJ)": -30.7, "r²SCAN-D4": -36.7, "LC-ωPBE-D3(BJ)": -25.5, "CCSD(T)": -25.2, "ωB97M-V in C-PCM": -32.7}, "energy_without_thermal_terms_by_ωB97M-V_kJ_per_mol": -65.5}, "other_saddles_or_held_points": {"about": "These are the structures' own B3LYP-D4 energies, with no thermal terms, above the reactants' complex. None is on the paths above.", "list": [{"between": ["intermediate 1", "an adduct"], "is_a_saddle": true, "energy_kJ_per_mol": 77.8, "changing_bonds_ang": ["N–H 1.29", "O–H 1.24"]}]}, "starts_in_the_search": 9581, "series": ["Si(OH)₂ in a ring of NH and SiH₂, in which what changes is the ring's size", "Si(OH)₂–NH in the ring Si(OH)₂NH(SiH₂NH)₂ with each etchant"], "structures_ang": {"the separate cluster": ["O 2.888 0.166 -0.061", "Si 1.326 0.661 0.145", "O 1.618 2.244 0.519", "N 0.466 -0.119 1.399", "Si -0.906 -1.169 1.276", "N -1.825 -0.669 -0.099", "Si -1.240 0.029 -1.561", "N 0.431 0.388 -1.290", "H 3.028 -0.765 -0.286", "H 0.852 2.788 0.754", "H 0.819 0.038 2.346", "H -0.475 -2.589 1.155", "H -1.737 -1.056 2.500", "H -2.838 -0.775 -0.021", "H -1.320 -0.876 -2.740", "H -2.066 1.223 -1.889", "H 0.979 0.482 -2.148"], "the reactants' complex": ["O 0.784 2.034 -2.566", "Si 0.595 0.985 -1.273", "O 1.203 -0.416 -1.728", "N -1.070 0.873 -0.794", "Si -1.747 1.470 0.669", "N -0.594 1.175 1.947", "Si 1.075 1.637 1.783", "N 1.347 1.770 0.089", "O -0.528 -2.177 -2.591", "O 1.897 -2.009 0.214", "O -0.379 -1.776 1.734", "O -2.116 -2.565 -0.326", "H 0.385 2.909 -2.455", "H -0.025 -2.976 -2.807", "H -1.627 0.172 -1.282", "H -2.050 2.926 0.579", "H -3.007 0.754 0.977", "H -0.966 1.178 2.900", "H 1.390 2.943 2.423", "H 1.911 0.616 2.473", "H 2.138 2.367 -0.161", "H 0.163 -1.504 -2.282", "H 1.665 -1.368 -0.540", "H 2.660 -1.613 0.659", "H -0.475 -0.804 1.841", "H 0.468 -1.881 1.232", "H -1.561 -2.446 -1.131", "H -1.536 -2.276 0.415"], "saddle 1": ["O 0.936 1.286 2.100", "Si 0.269 1.008 0.598", "O 1.045 1.735 -0.689", "N -0.512 -0.505 0.265", "Si -2.207 -0.780 0.510", "N -3.093 0.474 -0.284", "Si -2.601 2.122 -0.118", "N -1.137 2.051 0.773", "O 2.165 -0.393 0.424", "O 1.930 -2.433 2.048", "O -0.151 -0.846 -2.674", "O 2.434 -1.521 -1.907", "H 1.737 0.757 2.232", "H 1.826 1.221 -0.945", "H 0.092 -1.326 0.280", "H -2.544 -0.820 1.958", "H -2.574 -2.088 -0.087", "H -3.721 0.211 -1.044", "H -3.552 2.974 0.648", "H -2.509 2.718 -1.482", "H -1.024 2.789 1.467", "H 3.000 0.061 0.611", "H 2.046 -1.652 1.412", "H 2.275 -3.199 1.566", "H -0.425 -0.620 -1.761", "H 0.791 -1.104 -2.542", "H 3.144 -1.049 -2.366", "H 2.360 -1.071 -0.993"], "intermediate 1": ["O 0.729 1.349 0.018", "Si -0.587 0.355 0.753", "O -1.674 1.587 0.320", "N -0.037 -0.953 -0.333", "Si 1.671 -1.225 -0.472", "N 2.467 -0.945 1.043", "Si 1.972 0.151 2.297", "N 0.259 0.354 2.298", "O -1.997 -0.583 1.328", "O 0.134 2.116 -2.497", "O -1.324 -0.316 -2.745", "O -3.539 -0.956 -0.982", "H 0.853 2.195 0.471", "H -2.584 1.387 0.582", "H -0.548 -1.824 -0.187", "H 1.881 -2.654 -0.842", "H 2.258 -0.423 -1.577", "H 3.385 -1.380 1.159", "H 2.681 1.456 2.175", "H 2.387 -0.424 3.608", "H -0.222 -0.112 3.066", "H -2.896 -0.678 -1.666", "H 0.946 2.022 -3.016", "H 0.385 1.825 -1.574", "H -0.815 -0.610 -1.942", "H -0.982 0.596 -2.860", "H -1.765 -1.438 1.714", "H -3.037 -0.872 -0.137"], "saddle 2": ["O 2.251 -2.307 -0.451", "Si 0.971 -1.134 -0.089", "O -0.169 -2.139 -0.835", "N 1.362 -1.269 1.618", "Si 1.241 -0.280 3.018", "N -0.379 0.316 3.067", "Si -1.403 0.093 1.701", "N -0.443 0.188 0.243", "O -1.497 1.783 -3.387", "O 1.705 0.082 -1.039", "O 0.915 2.491 -2.135", "O -1.980 -0.198 -1.709", "H 2.104 -2.752 -1.296", "H -0.968 -1.673 -1.155", "H 2.009 -2.044 1.768", "H 1.585 -1.121 4.198", "H 2.190 0.873 3.041", "H -0.651 0.989 3.783", "H -2.069 -1.232 1.669", "H -2.452 1.143 1.729", "H -1.261 0.069 -0.750", "H -1.741 1.032 -2.760", "H -2.896 -0.189 -1.392", "H 2.538 -0.226 -1.423", "H -2.175 2.460 -3.244", "H 1.190 1.634 -1.734", "H -0.045 1.128 0.156", "H 0.068 2.284 -2.591"], "the products' complex": ["O -3.215 -0.373 0.106", "Si -1.552 -0.315 0.030", "O -1.227 -1.857 -0.473", "N -1.081 0.815 -1.202", "Si 0.316 1.807 -1.300", "N 1.755 0.824 -1.412", "Si 1.934 -0.640 -2.317", "N 1.427 -2.015 -1.373", "O -0.852 0.085 1.406", "O -1.329 -1.322 3.597", "O 1.808 -0.042 1.550", "O -1.398 2.445 2.468", "H -3.651 0.415 0.461", "H -0.294 -1.958 -0.807", "H -1.622 0.763 -2.066", "H 0.496 2.681 -0.117", "H 0.148 2.663 -2.503", "H 2.631 1.337 -1.283", "H 3.361 -0.703 -2.725", "H 1.075 -0.671 -3.526", "H 1.412 -2.900 -1.885", "H 0.808 -0.017 1.542", "H -1.146 -0.814 2.751", "H -0.687 -2.047 3.593", "H 1.935 -2.164 -0.498", "H 2.025 0.210 0.634", "H -1.195 1.548 2.065", "H -1.883 2.245 3.282"], "saddle 3": ["O 2.699 -1.602 -0.086", "Si 1.248 -0.575 -0.052", "O 0.283 -1.954 -0.148", "N 1.768 0.072 1.497", "Si 1.466 1.461 2.462", "N -0.243 1.713 2.464", "Si -1.242 0.842 1.365", "N -0.327 0.579 -0.107", "O -2.540 -2.233 -0.604", "O 1.720 0.224 -1.493", "O 0.050 -0.167 -3.705", "O -1.975 -0.038 -1.920", "H 2.578 -2.383 -0.642", "H -0.687 -1.887 -0.235", "H 2.568 -0.457 1.847", "H 2.010 1.203 3.823", "H 2.143 2.701 1.976", "H -0.634 2.519 2.953", "H -1.650 -0.495 1.859", "H -2.468 1.639 1.105", "H -1.158 0.263 -1.039", "H -3.074 -2.007 0.172", "H -2.607 0.694 -1.978", "H 2.602 -0.072 -1.760", "H -2.473 -1.381 -1.133", "H 0.729 -0.029 -3.007", "H 0.000 1.493 -0.442", "H -0.786 -0.121 -3.173"], "intermediate 2": ["O -0.505 -0.972 3.088", "Si -0.416 -0.549 1.400", "O -1.942 -1.164 1.003", "N 1.005 -1.543 1.183", "Si 2.286 -1.756 0.059", "N 1.575 -1.905 -1.512", "Si -0.068 -1.507 -1.796", "N -0.389 -0.157 -0.693", "O -0.311 1.081 1.659", "O -0.623 2.933 -0.157", "O 1.596 2.137 -1.225", "O -2.766 1.785 -1.068", "H -1.096 -0.396 3.592", "H -2.365 -1.578 1.770", "H 1.214 -2.022 2.061", "H 3.269 -0.635 0.037", "H 3.039 -2.974 0.460", "H 2.191 -1.988 -2.321", "H -0.237 -1.110 -3.214", "H -1.041 -2.573 -1.475", "H 0.307 0.581 -0.881", "H -0.433 1.780 0.936", "H 2.225 2.002 -0.501", "H -0.689 3.811 0.244", "H -3.318 1.578 -0.300", "H 0.772 2.549 -0.790", "H -1.303 0.287 -0.863", "H -1.975 2.305 -0.692"], "saddle 4": ["O -0.536 -0.974 3.128", "Si -0.425 -0.559 1.458", "O -1.944 -1.126 0.997", "N 0.970 -1.565 1.201", "Si 2.261 -1.698 0.076", "N 1.580 -1.927 -1.498", "Si -0.051 -1.518 -1.845", "N -0.387 -0.155 -0.784", "O -0.282 1.066 1.647", "O -0.589 2.892 -0.159", "O 1.658 2.214 -1.269", "O -2.836 1.847 -0.963", "H -1.133 -0.404 3.632", "H -2.402 -1.553 1.735", "H 1.173 -2.085 2.057", "H 3.149 -0.501 0.057", "H 3.101 -2.852 0.490", "H 2.213 -2.068 -2.286", "H -0.164 -1.183 -3.287", "H -1.046 -2.569 -1.530", "H 0.282 0.602 -0.971", "H -0.404 1.760 0.911", "H 2.237 1.932 -0.547", "H -0.640 3.759 0.268", "H -3.285 1.538 -0.163", "H 0.816 2.560 -0.815", "H -1.319 0.257 -0.913", "H -1.996 2.311 -0.628"]}, "run_times": ["search by a learned potential (OrbMol-v2) plus a model of solvation (28 atoms): 696 s on 32 vCPUs (Intel Xeon).", "convergence of saddles, with the descents to their ends, by B3LYP-D4 in C-PCM water, in PySCF, 5 runs (28 atoms): 595 to 957 s each on 8 vCPUs (AMD EPYC, Intel Xeon).", "relaxation of the lowest candidates by B3LYP-D4 in C-PCM water, in PySCF, 6 runs (17 to 28 atoms): 213 to 528 s each on 8 vCPUs (AMD EPYC, Intel Xeon).", "vibrations by B3LYP-D4 in C-PCM water, in PySCF, 8 runs (28 atoms): 405 to 773 s each on 32 vCPUs (AMD EPYC).", "def2-TZVPD single points in PySCF, in four functionals in SMD water, and in ωB97M-V also in C-PCM and a vacuum, 13 runs (3 to 28 atoms): 18 to 1,275 s each on 4 vCPUs (AMD EPYC, Intel Xeon).", "search by a learned potential (OrbMol-v2) plus a model of solvation, 3 runs (11 to 20 atoms): 175 to 298 s each on 16 vCPUs (AMD EPYC, Intel Xeon).", "vibrations by B3LYP-D4 in C-PCM water, in PySCF, 2 runs (17 to 20 atoms): 211 to 323 s each on 16 vCPUs (AMD EPYC).", "relaxation of the lowest candidates by B3LYP-D4 in C-PCM water, in PySCF, 2 runs (3 to 11 atoms): 17 to 108 s each on 4 vCPUs (AMD EPYC).", "vibrations by B3LYP-D4 in C-PCM water, in PySCF, 2 runs (3 to 11 atoms): 7 to 101 s each on 4 vCPUs (AMD EPYC).", "search by a learned potential (OrbMol-v2) plus a model of solvation (3 atoms): 10 s on 4 vCPUs (AMD EPYC)."]}